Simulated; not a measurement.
{"formula": "Ag2Co3F8", "space_group": "C2/m", "property": "relaxed structure and formation energy", "method": {"name": "r²SCAN+U (U = 2.3 eV on Co)", "program": "dft", "known_error": "On oxides and halides with a U in our tests, it missed measured formation enthalpies by 0.03 eV per atom and volumes by 1% on average. Its competing phases and elements may have used any of our builds. Put on one zero, their energies agreed within 0.13 meV per atom in nine of ten, but about one magnetic run in fifty ended in another state."}, "notes": ["A learned potential took the relaxation's first steps, and DFT finished it. No distortion of lower symmetry was looked for, except any that an order of spins or orbitals brings, so the crystal may be unstable against one.", "The hull is built from a list of measured and predicted phases of these elements, in the same method. Most of those were relaxed by a learned potential and then loosely by DFT, which in a few left the potential's cell as it was.", "The energies of the metals with a U, and of O₂, F₂ and Cl₂, each have a shift that is fitted to measured formation enthalpies.", "In our tests on fluorides of Cr and Co, the method favoured the metal's higher valence by about 0.2 eV per metal atom, which bears on the energy above the hull.", "A label such as Co1 counts that element's sites, in the structure's order.", "The formation energy is relative to fcc Ag, Co's fitted energy and F₂'s fitted energy.", "Our list of phases has no other structure of this formula, so none was compared.", "In our tests on five chlorides and bromides, the gap in r²SCAN with a U was up to 1.5 eV too narrow. We have tested no fluoride, whose gap may be several eV too narrow.", "r²SCAN+U can choose the wrong magnetic order, or give one to a crystal that really has none."], "caution": "Some of these results are doubtful; see the notes after them.", "values": {"formation_energy_eV_per_atom": -1.937, "energy_above_hull_meV_per_atom": 62, "band_gap_eV": 2.06, "gap_is_direct": false, "least_direct_gap_eV": 2.21, "density_g_per_cm3": 4.98, "volume_Å3_per_atom": 13.98, "magnetic_order": "ferromagnetic", "kind_of_order_is_decided_in_this_method": false, "net_moment_μB_per_formula_unit": 9.0, "dimensions_of_bonding": 3, "is_polar": false, "nearest_neighbours_Å": {"Co–F": 2.01, "Ag–F": 2.32}, "neighbours": {"Ag": "6 F at 2.32 to 2.74 Å [AgF₆ octahedron, uneven bonds, angles 62 to 102°]", "Co1": "6 F (4 at 2.01 and 2 at 2.10 Å) [CoF₆ octahedron, angles 81 to 99°]", "Co2": "6 F (2 at 2.02, 2 at 2.03 and 2 at 2.10 Å) [CoF₆ octahedron, angles 80 to 99°]", "F1": "3 Co at 2.10 Å and 1 Ag at 2.49 Å", "F2": "2 Co at 2.02 Å (99° apart) and 1 Ag at 2.32 Å", "F3": "2 Co at 2.01 and 2.03 Å (102° apart) and 2 Ag at 2.38 and 2.74 Å"}, "shortest_distances_of_other_pairs_Å": {"Ag–Co": 3.03, "Co–Co": 3.08, "Ag–Ag": 3.22}, "lowest_mixture_of_other_formulas": [{"formula": "AgCoF3", "space_group": "C2/c", "share_of_atoms": 0.769, "formation_energy_eV_per_atom": -1.889, "structure_is_from": "our own calculations"}, {"formula": "CoF2", "space_group": "P4_2/mnm", "share_of_atoms": 0.231, "formation_energy_eV_per_atom": -2.363, "structure_is_from": "the Materials Project"}], "energy_above_that_mixture_meV_per_atom": 62}, "structure": {"cell": {"a": 10.75, "b": 6.272, "c": 5.4, "beta": 93.64}, "sites": [["Ag", "4i", 0.2811, 0, 0.9797], ["Co", "2a", 0, 0, 0], ["Co", "4h", 0, 0.2548, 0.5], ["F", "4i", 0.0975, 0, 0.6758], ["F", "4i", 0.3969, 0, 0.3561], ["F", "8j", 0.0978, 0.226, 0.1914]], "relaxed_in": "r²SCAN+U (U = 2.3 eV on Co)", "before_relaxation": {"source": "a calculated one from the Alexandria database", "space_group": "C2/m", "cell": {"a": 11.06, "b": 6.363, "c": 5.447, "beta": 95.37}, "sites": [["Ag", "4i", 0.2847, 0, 0.967], ["Co", "2a", 0, 0, 0], ["Co", "4h", 0, 0.2553, 0.5], ["F", "4i", 0.0971, 0, 0.6811], ["F", "4i", 0.3975, 0, 0.3535], ["F", "8j", 0.0952, 0.2254, 0.198]]}}, "notes_on_the_results": {"notes": ["Another state ties with parallel spins, which are shown by convention.", "Through its 6 F, Ag shares a face with 1 Co, edges with 2 Ag, and corners with 10 Co. Through its 6 F, Co1 shares faces with 2 Ag, edges with 4 Co, and corners with 4 Ag. Through its 6 F, Co2 shares edges with 4 Co, and corners with 8 Ag.", "The magnetic order is undecided, since the lowest states are too close to rank with confidence.", "The gap depends on the order: in r²SCAN+U and on the same k-points, another state, with opposed spins and no net moment, has a gap that is 0.08 eV wider.", "Occupations of the d shells' natural orbitals, out of 1 for each spin, with U = 2.3 eV on Co: Co1, majority 1.00 × 5 and minority 1.00, 0.99, 0.11, 0.08, 0.04; Co2, majority 1.00 × 5 and minority 1.00 × 2, 0.09, 0.08, 0.03.", "The electrons with a U may settle in several states, and this is the lowest that a search found in this cell.", "The band gap runs from the top of the valence bands at Γ in the minority spin to the bottom of the conduction bands at Γ in the other. The least direct gap within one spin lies at Γ."]}, "run_times": {"relaxation_and_ground_state": ["The learned potential PET-OMat, first guess at the structure, which DFT may not use (13 atoms): 9 s on 4 vCPUs (AMD EPYC).", "r²SCAN+U single point, 13 runs: from 11 s (13 atoms, 30 k-points, spin-polarised, light settings) to 42 s (26 atoms, 25 k-points, spin-polarised, light settings) on 4 vCPUs (AMD EPYC), summing to 4.2 min.", "r²SCAN+U single point, 13 runs (spin-polarised): from 7 s (26 atoms, 30 k-points, light settings) to 25 s (26 atoms, 108 k-points) on 16 vCPUs (AMD EPYC), summing to 3.2 min.", "r²SCAN+U search for the lowest filling of the orbitals, 2 runs (13 atoms, 18 k-points, spin-polarised, light settings): 23 s to 4.5 min each on 4 vCPUs (AMD EPYC).", "r²SCAN+U relaxation, 2 runs (13 atoms, spin-polarised): 17 s (50 k-points, 7 steps) and 38 s (216 k-points, 6 steps) on 16 vCPUs (AMD EPYC).", "r²SCAN+U single point with band energies, 2 runs (13 atoms, 216 k-points, spin-polarised): 15 s (bands at 102 k-points) and 15 s (bands at 5 k-points) on 16 vCPUs (AMD EPYC).", "Together these used 1.8 vCPU-hours."]}}